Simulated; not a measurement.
{"material": "Al(001) on WO₃(001) (monoclinic tungsten trioxide structure)", "family": "metal films on ceramics with which they would react", "design": {"metal": "Al(001)", "substrate": "WO3(001)"}, "interface": "Al(001) on WO₃(001) (monoclinic tungsten trioxide structure)", "metal_structure": "fcc", "model": "A clean film on a clean face, at 0 K. It is strained to a common cell with at least six of its atoms to a layer, and never to a smaller one or a multiple of that, even where the two lattices match, so it usually meets the face at many different sites. The work of adhesion is the work to part them, or twice the metal's surface energy if that is less. The contact angle follows from it by the Young–Dupré equation.", "method": "r²SCAN+rVV10 with PAW at 450 eV, in the DFT code. The learned potential PET-MAD searched for the face's reconstruction and the film's placing, and DFT relaxed the lowest that it found, with the ceramic's lower half held and the film's outer layers rigid. There is no dipole correction. Each material's crystal and surface energy, and an insulator's band edges, were calculated once beforehand, and aren't among this design's timed runs.", "check_against_measurements": {"summary": "This method failed its check. On 45 pairs that would react, changes in the work of adhesion were 1.3 J/m² from those of liquid drops, mostly read at second hand, where 0.45 was allowed and predicting none gives 0.94. Under half of the large changes had the right sign. The drops' works were divided by 0.78, for temperature. A real drop lies on the products of its reaction, while this film lies on the unreacted crystal. The angle was not scored, and the height and any barrier are unchecked.", "properties": {}}, "warnings": ["A barrier below about 1 eV may be no barrier at all, since r²SCAN's Fermi level stops near its own conduction edge, which lies up to 0.8 eV below HSE06's.", "There is no Hubbard U, and no spin unless the metal is a magnet, so electrons that pass to the oxide's cations are poorly described."], "caution": "Some of these results are doubtful; see the notes after them.", "work_of_adhesion_J_per_m2": 1.45, "work_to_part_J_per_m2": 1.45, "work_to_part_before_sides_relax_J_per_m2": 3.64, "work_to_part_by_PET_MAD_J_per_m2": 1.28, "given_back_as_sides_relax_J_per_m2": {"film": 0.25, "ceramic": 1.93}, "contact_angle_degrees": 78, "metal_surface_energy_J_per_m2": 1.2, "ceramic_surface_energy_mean_of_both_faces_J_per_m2": 0.64, "first_layer_above_highest_ceramic_atom_angstrom": 1.06, "first_layer_to_nearest_ceramic_atom": {"Al–O": {"least_angstrom": 1.82, "mean_angstrom": 2.34, "film_atoms": 13, "film_atoms_near_the_least": 8, "near_means_within_angstrom": 0.35}, "Al–W": {"least_angstrom": 2.96, "mean_angstrom": 3.5, "film_atoms": 13, "film_atoms_near_the_least": 2, "near_means_within_angstrom": 0.35}}, "in_the_top_angstrom_of_a_cell_of_the_bare_face": "2 O", "area_angstrom2": 108.2, "film_principal_strains": [0.0334, 0.0118], "angle_as_laid_between_film_shortest_in_plane_bond_and_face_shortest_repeat_degrees": 11.5, "k_mesh": [3, 3, 1], "electron_barrier_with_HSE06_edges_eV": 0.03, "ceramic_HSE06_gap_on_its_mesh_eV": 3.1, "barrier_range_over_the_middle_atoms_eV": 0.77, "barrier_definition": "The bulk's HSE06 conduction edge, lined up on the electrostatic potential at the slab's middle atoms, less the slab's r²SCAN+rVV10 Fermi level. The range is the span of those atoms' line-ups. That span is between single sites of a thin, relaxed slab, and isn't the mean's error. In 173 test designs the innermost atoms alone moved the mean by at most about 0.25 eV.", "bulk_HSE06_and_r2SCAN_edges_seconds_on_16_CPUs": 1172, "crystals": ["WO₃ is indexed in P21/c, with a = 7.277 Å, b = 7.432 Å, c = 10.402 Å, β = 132.9°, as DFT relaxed it. It started from the Crystallography Open Database's entry 2106382, which PET-MAD relaxed first."], "structure_relaxed_by_PET_MAD": {"cell_angstrom": [[7.277, 7.432, 0.0], [-7.277, 7.432, 0.0], [0.0, 0.0, 34.088]], "elements": ["O", "O", "O", "O", "O", "O", "O", "O", "O", "O", "W", "W", "W", "W", "O", "O", "O", "O", "W", "W", "W", "W", "O", "O", "O", "O", "O", "O", "O", "O", "O", "O", "O", "O", "O", "O", "O", "O", "O", "O", "O", "O", "W", "W", "W", "W", "O", "O", "O", "O", "W", "W", "W", "W", "O", "O", "O", "O", "O", "O", "O", "O", "O", "O", "O", "O", "O", "O", "O", "O", "O", "O", "O", "O", "W", "W", "W", "W", "O", "O", "O", "O", "W", "W", "W", "W", "O", "O", "O", "O", "O", "O", "O", "O", "O", "O", "O", "O", "O", "O", "O", "O", "O", "O", "O", "O", "W", "W", "W", "W", "O", "O", "O", "O", "W", "W", "W", "W", "O", "O", "O", "O", "O", "O", "O", "O", "O", "O", "Al", "Al", "Al", "Al", "Al", "Al", "Al", "Al", "Al", "Al", "Al", "Al", "Al", "Al", "Al", "Al", "Al", "Al", "Al", "Al", "Al", "Al", "Al", "Al", "Al", "Al", "Al", "Al", "Al", "Al", "Al", "Al", "Al", "Al", "Al", "Al", "Al", "Al", "Al", "Al", "Al", "Al", "Al", "Al", "Al", "Al", "Al", "Al", "Al", "Al", "Al", "Al"], "positions_angstrom": [[2.496, 3.862, 5.516], [2.496, 11.294, 5.516], [-1.732, 7.724, 5.5], [5.544, 7.724, 5.5], [-1.263, 13.036, 7.262], [-1.263, 5.604, 7.262], [-6.833, 7.631, 7.166], [0.443, 7.631, 7.166], [0.349, 3.53, 7.195], [0.349, 10.962, 7.195], [-1.361, 11.325, 7.898], [-1.361, 3.893, 7.898], [2.147, 7.356, 7.901], [-5.13, 7.356, 7.901], [-4.841, 9.203, 7.266], [2.436, 9.203, 7.266], [1.993, 5.554, 7.687], [-5.284, 5.554, 7.687], [2.249, 3.606, 7.164], [2.249, 11.038, 7.164], [-1.467, 7.596, 7.158], [5.81, 7.596, 7.158], [4.001, 7.247, 7.718], [-3.275, 7.247, 7.718], [-3.218, 11.347, 7.767], [-3.218, 3.915, 7.767], [-1.582, 9.389, 7.661], [-1.582, 1.956, 7.661], [-1.061, 11.522, 9.584], [-1.061, 4.09, 9.584], [-5.382, 7.621, 9.588], [1.895, 7.621, 9.588], [6.154, 7.292, 9.467], [-1.122, 7.292, 9.467], [1.942, 3.378, 9.484], [1.942, 10.81, 9.484], [2.492, 5.518, 11.187], [-4.784, 5.518, 11.187], [-3.168, 10.898, 11.165], [-3.168, 3.466, 11.165], [-3.206, 7.716, 11.188], [4.07, 7.716, 11.188], [2.287, 7.246, 11.736], [-4.99, 7.246, 11.736], [-1.389, 11.308, 11.767], [-1.389, 3.876, 11.767], [-1.064, 9.367, 11.24], [-1.064, 1.935, 11.24], [-1.672, 13.096, 11.728], [-1.672, 5.664, 11.728], [-1.348, 7.587, 11.164], [5.929, 7.587, 11.164], [2.243, 3.537, 11.184], [2.243, 10.969, 11.184], [0.48, 4.001, 11.773], [0.48, 11.433, 11.773], [0.415, 7.172, 11.783], [-6.862, 7.172, 11.783], [-5.231, 9.245, 11.741], [2.046, 9.245, 11.741], [2.609, 7.055, 13.41], [-4.668, 7.055, 13.41], [-1.644, 10.941, 13.427], [-1.644, 3.508, 13.427], [2.61, 3.924, 13.506], [2.61, 11.356, 13.506], [-1.642, 7.81, 13.523], [5.634, 7.81, 13.523], [-1.092, 12.993, 15.193], [-1.075, 5.569, 15.188], [-6.717, 7.658, 15.159], [0.557, 7.657, 15.099], [0.474, 3.375, 15.103], [0.468, 10.83, 15.144], [-1.32, 11.234, 15.623], [-1.318, 3.793, 15.536], [2.345, 7.259, 15.534], [-4.922, 7.279, 15.62], [-4.637, 9.185, 15.244], [2.618, 9.194, 15.262], [2.02, 5.473, 15.591], [-5.241, 5.502, 15.589], [2.331, 3.566, 15.153], [2.324, 11.007, 15.157], [-1.31, 7.553, 15.176], [5.972, 7.544, 15.177], [4.181, 7.101, 15.708], [-3.075, 7.1, 15.746], [-3.167, 11.352, 15.775], [-3.152, 3.923, 15.731], [-1.524, 9.295, 15.733], [-1.524, 1.85, 15.733], [-1.035, 11.347, 17.441], [-1.016, 3.905, 17.385], [-5.114, 7.506, 17.443], [2.112, 7.461, 17.387], [6.361, 7.138, 17.326], [-0.802, 7.257, 17.334], [1.892, 3.435, 17.339], [1.982, 11.019, 17.312], [2.043, 5.507, 19.269], [-5.085, 5.54, 19.366], [-3.188, 11.343, 19.038], [-3.137, 3.885, 19.145], [-2.999, 7.202, 19.102], [4.205, 7.193, 19.157], [2.396, 7.381, 19.248], [-4.865, 7.406, 19.363], [-1.326, 11.141, 19.352], [-1.324, 3.714, 19.235], [-1.43, 9.256, 19.2], [-1.428, 1.816, 19.081], [-1.145, 13.008, 19.633], [-1.02, 5.56, 19.501], [-1.174, 7.386, 19.011], [6.097, 7.379, 19.01], [2.268, 3.65, 19.006], [2.254, 11.099, 19.012], [0.557, 3.366, 19.955], [0.536, 10.95, 19.721], [0.51, 7.689, 19.984], [-6.729, 7.614, 19.672], [-4.664, 9.295, 19.526], [2.535, 9.264, 19.316], [2.576, 7.406, 21.306], [-4.518, 7.385, 21.351], [-1.761, 10.926, 21.313], [-1.528, 3.489, 21.281], [8.177, 15.422, 21.775], [4.346, 10.927, 22.414], [1.643, 10.493, 22.492], [5.986, 14.211, 22.746], [3.261, 13.474, 22.509], [0.483, 12.91, 22.822], [-2.266, 12.262, 22.5], [5.579, 16.956, 22.515], [2.692, 16.243, 22.53], [-0.582, 15.376, 22.532], [3.992, 7.42, 22.43], [2.307, 19.051, 22.759], [7.451, 10.403, 21.722], [3.25, 6.044, 24.657], [5.511, 9.474, 24.551], [2.754, 8.896, 24.535], [7.777, 12.899, 24.46], [5.032, 12.321, 24.647], [2.219, 11.798, 24.724], [-0.616, 11.132, 24.594], [7.268, 15.808, 24.586], [4.357, 15.199, 24.63], [1.612, 14.655, 24.607], [-1.226, 14.004, 24.721], [3.917, 18.011, 24.62], [1.002, 17.423, 24.574], [8.898, 14.619, 26.593], [3.86, 10.617, 26.593], [1.061, 10.046, 26.593], [6.099, 14.048, 26.593], [3.3, 13.476, 26.593], [0.501, 12.904, 26.593], [-2.297, 12.332, 26.593], [5.539, 16.906, 26.593], [2.74, 16.334, 26.593], [-0.058, 15.763, 26.593], [4.42, 7.759, 26.593], [2.181, 19.193, 26.593], [6.659, 11.189, 26.593], [3.3, 6.043, 28.588], [5.539, 9.474, 28.588], [2.74, 8.902, 28.588], [7.778, 12.904, 28.588], [4.979, 12.332, 28.588], [2.181, 11.761, 28.588], [-0.618, 11.189, 28.588], [7.218, 15.763, 28.588], [4.42, 15.191, 28.588], [1.621, 14.619, 28.588], [-1.178, 14.048, 28.588], [3.86, 18.05, 28.588], [1.061, 17.478, 28.588]]}, "structure_relaxed_by_DFT": {"cell_angstrom": [[7.277, 7.432, 0.0], [-7.277, 7.432, 0.0], [0.0, 0.0, 34.088]], "elements": ["O", "O", "O", "O", "O", "O", "O", "O", "O", "O", "W", "W", "W", "W", "O", "O", "O", "O", "W", "W", "W", "W", "O", "O", "O", "O", "O", "O", "O", "O", "O", "O", "O", "O", "O", "O", "O", "O", "O", "O", "O", "O", "W", "W", "W", "W", "O", "O", "O", "O", "W", "W", "W", "W", "O", "O", "O", "O", "O", "O", "O", "O", "O", "O", "O", "O", "O", "O", "O", "O", "O", "O", "O", "O", "W", "W", "W", "W", "O", "O", "O", "O", "W", "W", "W", "W", "O", "O", "O", "O", "O", "O", "O", "O", "O", "O", "O", "O", "O", "O", "O", "O", "O", "O", "O", "O", "W", "W", "W", "W", "O", "O", "O", "O", "W", "W", "W", "W", "O", "O", "O", "O", "O", "O", "O", "O", "O", "O", "Al", "Al", "Al", "Al", "Al", "Al", "Al", "Al", "Al", "Al", "Al", "Al", "Al", "Al", "Al", "Al", "Al", "Al", "Al", "Al", "Al", "Al", "Al", "Al", "Al", "Al", "Al", "Al", "Al", "Al", "Al", "Al", "Al", "Al", "Al", "Al", "Al", "Al", "Al", "Al", "Al", "Al", "Al", "Al", "Al", "Al", "Al", "Al", "Al", "Al", "Al", "Al"], "positions_angstrom": [[2.496, 3.862, 5.516], [2.496, 11.294, 5.516], [-1.732, 7.724, 5.5], [5.544, 7.724, 5.5], [-1.263, 13.036, 7.262], [-1.263, 5.604, 7.262], [-6.833, 7.631, 7.166], [0.443, 7.631, 7.166], [0.349, 3.53, 7.195], [0.349, 10.962, 7.195], [-1.361, 11.325, 7.898], [-1.361, 3.893, 7.898], [2.147, 7.356, 7.901], [-5.13, 7.356, 7.901], [-4.841, 9.203, 7.266], [2.436, 9.203, 7.266], [1.993, 5.554, 7.687], [-5.284, 5.554, 7.687], [2.249, 3.606, 7.164], [2.249, 11.038, 7.164], [-1.467, 7.596, 7.158], [5.81, 7.596, 7.158], [4.001, 7.247, 7.718], [-3.275, 7.247, 7.718], [-3.218, 11.347, 7.767], [-3.218, 3.915, 7.767], [-1.582, 9.389, 7.661], [-1.582, 1.956, 7.661], [-1.061, 11.522, 9.584], [-1.061, 4.09, 9.584], [-5.382, 7.621, 9.588], [1.895, 7.621, 9.588], [6.154, 7.292, 9.467], [-1.122, 7.292, 9.467], [1.942, 3.378, 9.484], [1.942, 10.81, 9.484], [2.492, 5.518, 11.187], [-4.784, 5.518, 11.187], [-3.168, 10.898, 11.165], [-3.168, 3.466, 11.165], [-3.206, 7.716, 11.188], [4.07, 7.716, 11.188], [2.287, 7.246, 11.736], [-4.99, 7.246, 11.736], [-1.389, 11.308, 11.767], [-1.389, 3.876, 11.767], [-1.064, 9.367, 11.24], [-1.064, 1.935, 11.24], [-1.672, 13.096, 11.728], [-1.672, 5.664, 11.728], [-1.348, 7.587, 11.164], [5.929, 7.587, 11.164], [2.243, 3.537, 11.184], [2.243, 10.969, 11.184], [0.48, 4.001, 11.773], [0.48, 11.433, 11.773], [0.415, 7.172, 11.783], [-6.862, 7.172, 11.783], [-5.231, 9.245, 11.741], [2.046, 9.245, 11.741], [2.609, 7.055, 13.41], [-4.668, 7.055, 13.41], [-1.644, 10.941, 13.427], [-1.644, 3.508, 13.427], [2.61, 3.924, 13.506], [2.61, 11.356, 13.506], [-1.642, 7.81, 13.523], [5.634, 7.81, 13.523], [-1.066, 13.002, 15.174], [-1.056, 5.577, 15.159], [-6.72, 7.711, 15.142], [0.555, 7.71, 15.107], [0.484, 3.382, 15.124], [0.477, 10.834, 15.136], [-1.299, 11.206, 15.632], [-1.302, 3.768, 15.554], [2.329, 7.324, 15.556], [-4.942, 7.342, 15.628], [-4.612, 9.214, 15.245], [2.646, 9.222, 15.263], [2.006, 5.509, 15.594], [-5.259, 5.538, 15.594], [2.353, 3.625, 15.173], [2.341, 11.065, 15.176], [-1.323, 7.516, 15.181], [5.961, 7.51, 15.18], [4.166, 7.101, 15.724], [-3.097, 7.105, 15.75], [-3.148, 11.409, 15.781], [-3.138, 3.983, 15.743], [-1.547, 9.312, 15.715], [-1.551, 1.872, 15.71], [-0.986, 11.357, 17.446], [-0.996, 3.933, 17.398], [-5.156, 7.577, 17.452], [2.082, 7.524, 17.405], [6.372, 7.186, 17.325], [-0.845, 7.256, 17.335], [1.941, 3.431, 17.352], [1.987, 10.996, 17.326], [2.03, 5.529, 19.231], [-5.179, 5.568, 19.287], [-3.166, 11.403, 19.025], [-3.155, 3.987, 19.182], [-3.016, 7.171, 19.081], [4.225, 7.156, 19.171], [2.419, 7.393, 19.24], [-4.882, 7.417, 19.344], [-1.306, 11.164, 19.335], [-1.345, 3.739, 19.23], [-1.451, 9.267, 19.15], [-1.482, 1.846, 19.032], [-1.062, 13.022, 19.583], [-0.976, 5.578, 19.506], [-1.194, 7.404, 19.025], [6.114, 7.407, 19.019], [2.294, 3.662, 19.027], [2.246, 11.108, 19.031], [0.533, 3.375, 19.912], [0.545, 10.9, 19.77], [0.536, 7.728, 19.936], [-6.736, 7.71, 19.713], [-4.627, 9.319, 19.547], [2.603, 9.282, 19.309], [2.599, 7.417, 21.273], [-4.52, 7.36, 21.31], [-1.748, 10.946, 21.27], [-1.561, 3.485, 21.251], [8.186, 15.406, 21.727], [4.277, 10.827, 22.357], [1.512, 10.489, 22.388], [5.972, 14.157, 22.612], [3.22, 13.449, 22.484], [0.47, 12.933, 22.758], [-2.24, 12.278, 22.465], [5.661, 16.936, 22.422], [2.63, 16.272, 22.422], [-0.472, 15.445, 22.46], [4.042, 7.471, 22.376], [2.326, 19.126, 22.636], [7.444, 10.483, 21.682], [3.239, 6.047, 24.546], [5.512, 9.472, 24.469], [2.751, 8.926, 24.425], [7.771, 12.897, 24.356], [5.019, 12.336, 24.512], [2.24, 11.78, 24.597], [-0.624, 11.13, 24.503], [7.261, 15.79, 24.47], [4.387, 15.229, 24.493], [1.621, 14.679, 24.513], [-1.268, 14.039, 24.588], [3.891, 18.006, 24.493], [1.006, 17.446, 24.452], [8.895, 14.619, 26.465], [3.857, 10.617, 26.465], [1.058, 10.046, 26.465], [6.096, 14.048, 26.465], [3.297, 13.476, 26.465], [0.499, 12.904, 26.465], [-2.3, 12.332, 26.465], [5.536, 16.906, 26.465], [2.738, 16.334, 26.465], [-0.061, 15.763, 26.465], [4.417, 7.759, 26.465], [2.178, 19.193, 26.465], [6.656, 11.189, 26.465], [3.297, 6.044, 28.46], [5.536, 9.474, 28.46], [2.738, 8.902, 28.46], [7.775, 12.904, 28.46], [4.977, 12.332, 28.46], [2.178, 11.761, 28.46], [-0.621, 11.189, 28.46], [7.216, 15.763, 28.46], [4.417, 15.191, 28.46], [1.618, 14.619, 28.46], [-1.181, 14.048, 28.46], [3.857, 18.05, 28.46], [1.058, 17.478, 28.46]]}, "notes_on_the_results": {"warnings": ["The first layer's atoms have moved sideways against one another by 0.5 Å in rms, so that layer has turned or rearranged under the rest of the film, and the results are for that structure. In PET-MAD this placing takes 1.28 J/m² to part, against a median of 1.15 for all 16.", "The ceramic itself would cleave for less than the work of adhesion, at 1.28 J/m².", "By PET-MAD's energies of known phases, these two would react, by 1.23 eV an atom. This is their contact before any new phase has grown."]}, "run_times": ["search of a film's placings with PET-MAD (180 atoms): 323 s on 16 vCPUs (AMD EPYC).", "r²SCAN+rVV10 relaxation of a slab, 5 runs (52 to 180 atoms): 78 to 2,656 s each on 16 vCPUs (AMD EPYC, Intel Xeon).", "r²SCAN+rVV10 levels of a slab (180 atoms): 167 s on 16 vCPUs (Intel Xeon)."]}